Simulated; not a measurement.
{"title": "First ligand exchange, on AlN(10-10), with one NH₂ on each top Al and one H on each top N: SiH₃(NiPr₂) binds at N–H and loses NiPr₂ as HNiPr₂", "sort": "first ligand exchange", "process": "Steps of this sort occur in a precursor's half-cycle of atomic layer deposition. These molecules and this surface are one of many combinations that were calculated for comparison, and need not be a working process.", "equation": "N–H* + SiH₃(NiPr₂) → N–SiH₃* + HNiPr₂", "notation": "A star marks what is bound to the surface. NiPr₂ is diisopropylamido.", "surface": "AlN(10-10), with one NH₂ on each top Al and one H on each top N", "molecules": ["SiH₃(NiPr₂), (diisopropylamino)silane (DIPAS)", "HNiPr₂, diisopropylamine"], "series": [{"series": "on several surfaces: SiH₃(NiPr₂) binds at X–H and loses NiPr₂ as HNiPr₂", "what_changes": "the surface", "here": "AlN(10-10), with one NH₂ on each top Al and one H on each top N"}], "method": {"slab": "The slab was cut from the bulk crystal, with 4 bilayers and the same ending on its back. That and the lowest 2 bilayers are held. The best arrangements from annealing with the learned potential PET-MAD-S were at most 0.01 eV lower in DFT. The cell has r²SCAN+rVV10's own lattice constants. For this record DFT relaxed all but the 72 held atoms of the slab's 144 (Al₄₈N₆₀H₃₆), in a periodic cell of 10.56 by 9.95 Å at 118° (0.93 nm²) that is 32.5 Å high.", "dft": "Plane-wave PAW DFT in our DFT code, with a cutoff of 510 eV (around which the plane waves fade out), the Γ point alone, Gaussian smearing of 0.01 eV and a dipole correction. Each gas is one molecule in a box, at the same cutoff. Structures were converged on r²SCAN+rVV10's own forces, to 0.03 eV/Å unless a doubt says otherwise, by our optimiser, in which a learned potential only chooses the next point. Each energy is then a single point with a search for lower electronic states, magnetic ones included. The values in HSE06-D3(BJ), rev-vdW-DF2, RPBE and ωB97M-V are such single points on r²SCAN+rVV10's structures, and not those methods' own minima or saddles. RPBE has no dispersion term, so can put a state that dispersion binds, as it does a large adsorbed molecule, far too high.", "search": "Paths were searched with the potential PET-MAD (PET-MAD-S 1.6, learned from r²SCAN without spin), with D3(BJ) added. From 9 choices of reacting atoms it relaxed 218 poses with the bonds half made, tried to climb from 32 of them to saddles, and drove the bonds from 20 other starts, and found 29 paths, repeats included. The choices were of these sorts: at an NH₂ bonded to one Al, with that group's own hydrogen; at an NH bonded to three Al, with that group's own hydrogen; at an NH₂ bonded to one Al, with the proton of a neighbour, an NH₂ bonded to one Al; at an NH bonded to three Al, with the proton of a neighbour, an NH₂ bonded to one Al; at an NH₂ bonded to one Al, with the proton of a neighbour, an NH bonded to three Al; at an NH bonded to three Al, with the proton of a neighbour, an NH bonded to three Al. A second learned potential made 179 further searches for saddles and relaxed 200 poses of the adsorbed gas. The path that is given began as the second potential's proposal. 6 of the lowest paths were then tried in DFT. Each saddle has a negative curvature in DFT, and was followed down on both sides. A lower path, or another reaction altogether, may exist. Any barrier between the gas and the path's start wasn't searched for in DFT.", "zero_point_terms": "They are harmonic, from the vibrations of 17 atoms at and around the reacting bonds, with all the others held. Each is for r²SCAN+rVV10's own states, and needn't suit a method whose value is between others. None is given for a value whose free molecule isn't wholly among those atoms.", "warnings": "The optimiser's points go through the program's interface for dynamics, which can warn of a trajectory's energy whenever the search jumps to an unrelated structure. A real change of electronic state at a given structure shows against its single point, and is then listed as a doubt."}, "known_errors": ["This sort of step missed our check against measurements. Against 4 measured apparent activation energies, of silanes with silica's OH and of water with Al–CH₃, with zero-point terms added, r²SCAN+rVV10 was off by 0.27 eV on average (31% of their mean size), and too low in 2. On the same structures the error was 0.26 eV (30%) in HSE06-D3(BJ), 0.28 eV (33%) in rev-vdW-DF2, 0.48 eV (56%) in RPBE. Of 5 differences over 0.3 eV between those cases, r²SCAN+rVV10 had the right sign in 3, and was off by 0.45 eV (55%) on average. One reference was measured in supercritical CO₂, and one is our slope through two measured rates. No barrier of a metal precursor, or on a nitride, was checked. As a rough test of energies, one molecule's ligand exchanges in r²SCAN+rVV10 released this share of a whole cycle's measured heat, which includes the film's condensation: 72% for Al₂O₃.", "In 97 random steps of this kind, searched with one potential, a second search with twice the tries found a path more than 0.1 eV lower, or one with no barrier, in 16, where barriers averaged 0.9 eV. Three slower ones hadn't ended, and neither search can find a mechanism that wasn't among its routes.", "On our structures, mostly of non-metals, VASP's single points repeated 133 of r²SCAN+rVV10's barriers to 0.008 eV on average (1% of their mean size), and 159 reaction energies to 0.012 eV (1%). A finer k-mesh moved such values by under 0.01 eV on average (under 1%), and by 0.17 eV at most.", "Energies are electronic ones, extrapolated to no smearing, with no zero-point, thermal or entropy terms and no spin–orbit coupling. They hold for this slab and coverage, and the slab's size wasn't varied for this case."], "doubts": ["Some of these results are doubtful; see the notes after them."], "reacting_bonds": {"site_and_mechanism": "at an NH₂ bonded to one Al, with the proton of a neighbour, an NH₂ bonded to one Al", "bonds_to_form": ["H111–N152", "Si145–N103"], "bonds_to_break": ["N109–H111"], "pairs_that_the_search_drew_together": ["H104–N109"], "bonds_free_to_break_or_stay": ["Si145–N152", "N103–H104"]}, "outcome": "Two saddles were found on the path.", "values": [{"quantity": "barrier", "definition": "The energy of saddle 1 less that of the adsorbed complex. It's the path's largest rise from a minimum to a later saddle. The path itself starts 0.51 eV above the latter, and no barrier between those two was calculated. In HSE06-D3(BJ) and RPBE, another of the path's saddles or minima gives a larger value, which is the one given.", "eV": {"r²SCAN+rVV10": 0.82, "HSE06-D3(BJ)": 0.78, "rev-vdW-DF2": 0.88, "RPBE": 1.51, "ωB97M-V": 1.02}, "agreement": "The slab's 4 methods with dispersion span 0.24 eV, or 29% of r²SCAN+rVV10's value.", "zero_point_term_to_add_eV": {"r²SCAN+rVV10": -0.05}}, {"quantity": "saddle's energy from the gas", "definition": "The energy of saddle 1 less that of the reactants apart. It's negative where the saddle lies below the gas's level. In HSE06-D3(BJ) and RPBE, another of the path's saddles or minima gives a larger value, which is the one given.", "eV": {"r²SCAN+rVV10": 0.27, "HSE06-D3(BJ)": 0.19, "rev-vdW-DF2": 0.41, "RPBE": 1.9, "ωB97M-V": 0.41}, "agreement": "The slab's 4 methods with dispersion agree on the sign, and span 0.22 eV, or 81% of r²SCAN+rVV10's value. RPBE, without dispersion, has the same sign as r²SCAN+rVV10."}, {"quantity": "reverse barrier", "definition": "The energy of saddle 1 less that of the path's end. It's the largest such rise on the way back from the path's end. In HSE06-D3(BJ) and RPBE, another of the path's saddles or minima gives a larger value, which is the one given.", "eV": {"r²SCAN+rVV10": 0.8, "HSE06-D3(BJ)": 0.86, "rev-vdW-DF2": 0.84, "RPBE": 1.54, "ωB97M-V": 1.01}, "agreement": "The slab's 4 methods with dispersion span 0.21 eV, or 26% of r²SCAN+rVV10's value.", "zero_point_term_to_add_eV": {"r²SCAN+rVV10": -0.07}}, {"quantity": "largest rise", "definition": "Each method's own largest rise from one state to a later one, between the reactants and the products, among the states that it calculated. In r²SCAN+rVV10 it's from the adsorbed complex to saddle 1.", "eV": {"r²SCAN+rVV10": 0.82, "HSE06-D3(BJ)": 0.78, "rev-vdW-DF2": 0.88, "RPBE": 1.9, "ωB97M-V": 1.02}, "agreement": "The slab's 4 methods with dispersion span 0.24 eV, or 29% of r²SCAN+rVV10's value.", "zero_point_term_to_add_eV": {"r²SCAN+rVV10": -0.05}}, {"quantity": "adsorption energy", "definition": "The energy of the adsorbed complex less that of the reactants apart. It's negative where the gas binds, before it reacts. Only places near the reacting sites were searched.", "eV": {"r²SCAN+rVV10": -0.55, "HSE06-D3(BJ)": -0.59, "rev-vdW-DF2": -0.46, "RPBE": 0.39, "ωB97M-V": -0.61}, "agreement": "The slab's 4 methods with dispersion agree on the sign, and span 0.15 eV, or 27% of r²SCAN+rVV10's value. RPBE, without dispersion, has the opposite sign to r²SCAN+rVV10."}, {"quantity": "reaction energy", "definition": "The energy of the products apart less that of the reactants apart. It's negative where the step releases energy. The surface after was relaxed from this path's end, and may not be in its lowest form.", "eV": {"r²SCAN+rVV10": -0.22, "HSE06-D3(BJ)": -0.31, "rev-vdW-DF2": -0.16, "RPBE": -0.02, "ωB97M-V": -0.23}, "agreement": "The slab's 4 methods with dispersion agree on the sign, and span 0.15 eV, or 68% of r²SCAN+rVV10's value."}, {"quantity": "reaction energy to the lowest product found", "definition": "The same equation's energy, to the lowest product of a separate search over sites and conformers, which a learned potential proposed and DFT relaxed. No path to that product was calculated. This case's series take this value. Its route or site, before it relaxed: at an NH₂ bonded to one Al, with that group's own hydrogen. In it N103 is bonded to H104, Si145 and Al87; Si145 is bonded to H147, H146, H148 and N103.", "eV": {"r²SCAN+rVV10": -0.38, "HSE06-D3(BJ)": -0.45, "rev-vdW-DF2": -0.32, "RPBE": -0.18, "ωB97M-V": -0.38}, "agreement": "The slab's 4 methods with dispersion agree on the sign, and span 0.13 eV, or 34% of r²SCAN+rVV10's value. RPBE, without dispersion, has the same sign as r²SCAN+rVV10."}, {"quantity": "reaction energy before anything leaves", "definition": "The energy of the path's end less that of the reactants apart.", "eV": {"r²SCAN+rVV10": -0.53, "HSE06-D3(BJ)": -0.67, "rev-vdW-DF2": -0.42, "RPBE": 0.36, "ωB97M-V": -0.6}, "agreement": "The slab's 4 methods with dispersion agree on the sign, and span 0.25 eV, or 47% of r²SCAN+rVV10's value. RPBE, without dispersion, has the opposite sign to r²SCAN+rVV10."}, {"quantity": "desorption energy of what leaves", "definition": "The energy of the products apart less that of the path's end. It includes the surface's relaxation afterwards, and no barrier to it was searched for.", "eV": {"r²SCAN+rVV10": 0.31, "HSE06-D3(BJ)": 0.36, "rev-vdW-DF2": 0.26, "RPBE": -0.38, "ωB97M-V": 0.36}, "agreement": "The slab's 4 methods with dispersion agree on the sign, and span 0.10 eV, or 32% of r²SCAN+rVV10's value. RPBE, without dispersion, has the opposite sign to r²SCAN+rVV10."}], "rate_constants": {"about": "log₁₀ of rates in s⁻¹ over one saddle at one site, by harmonic transition-state theory. Each takes its method's energies, and r²SCAN+rVV10's quantum vibrations of the atoms that the zero-point terms cover, with those under 50 cm⁻¹ raised to that. The spread is that of the methods with dispersion. It isn't the whole error, since tunnelling, other paths, anharmonic motion and the other atoms' entropy are left out. None is given where a barrier is too low for the theory, or from a molecule that the method binds by under 3kT. They haven't been checked against measurements, and aren't rates of growth or etching.", "tables": [{"of": "From the adsorbed complex over saddle 1. The molecule can desorb instead, so this doesn't rank gases by how readily they react. In RPBE another saddle or minimum gives a larger rise, so there the step is probably slower.", "rates": [{"celsius": 100, "log10_per_second": {"r²SCAN+rVV10": 1.2, "HSE06-D3(BJ)": 2.2, "rev-vdW-DF2": 0.5, "RPBE": null, "ωB97M-V": -1.5}, "spread_in_decades": 3.7}, {"celsius": 200, "log10_per_second": {"r²SCAN+rVV10": 3.3, "HSE06-D3(BJ)": 4.1, "rev-vdW-DF2": 2.7, "RPBE": null, "ωB97M-V": 1.2}, "spread_in_decades": 2.9}, {"celsius": 300, "log10_per_second": {"r²SCAN+rVV10": 4.6, "HSE06-D3(BJ)": 5.3, "rev-vdW-DF2": 4.2, "RPBE": null, "ωB97M-V": 2.9}, "spread_in_decades": 2.4}, {"celsius": 400, "log10_per_second": {"r²SCAN+rVV10": 5.5, "HSE06-D3(BJ)": 6.1, "rev-vdW-DF2": 5.2, "RPBE": null, "ωB97M-V": 4.0}, "spread_in_decades": 2.1}]}, {"of": "Backwards from the path's end over saddle 1. The molecule can desorb instead, so this doesn't rank gases by how readily they react. In RPBE another saddle or minimum gives a larger rise, so there the step is probably slower.", "rates": [{"celsius": 100, "log10_per_second": {"r²SCAN+rVV10": 1.6, "HSE06-D3(BJ)": 1.3, "rev-vdW-DF2": 1.2, "RPBE": null, "ωB97M-V": -1.1}, "spread_in_decades": 2.7}, {"celsius": 200, "log10_per_second": {"r²SCAN+rVV10": 3.6, "HSE06-D3(BJ)": 3.3, "rev-vdW-DF2": 3.3, "RPBE": null, "ωB97M-V": 1.5}, "spread_in_decades": 2.1}, {"celsius": 300, "log10_per_second": {"r²SCAN+rVV10": 4.9, "HSE06-D3(BJ)": 4.7, "rev-vdW-DF2": 4.6, "RPBE": null, "ωB97M-V": 3.1}, "spread_in_decades": 1.8}, {"celsius": 400, "log10_per_second": {"r²SCAN+rVV10": 5.8, "HSE06-D3(BJ)": 5.6, "rev-vdW-DF2": 5.5, "RPBE": null, "ωB97M-V": 4.3}, "spread_in_decades": 1.5}]}]}, "notes": ["Where two minima follow each other on the path, the saddle between them wasn't located. They can differ in conformation or in bonding."], "states": {"about": "All of these are r²SCAN+rVV10's, unless a key names another method. An atom's number is its place in the cell, and a bonded neighbour is any atom within about 1.3 times the sum of the covalent radii, which at a saddle can be a mere contact. Energies count from the surface before the step, with any arriving gas far away. An imaginary wavenumber is from DFT's curvature along a direction that the optimiser's model gave, so its size is a lower limit. Stiff vibrations are the harmonic ones above 1300 cm⁻¹, of the atoms around the reacting bonds alone. A slab's gap and edges are those of the whole thin slab at its k-points, surface states and underside included, so they aren't the material's own. Where a molecule has no bound empty level, its LUMO is a state of its box. The dipole is the whole cell's, and is positive where its positive end is on top.", "in_order": [{"state": "the surface before the step", "is": "a minimum", "lengths_Å": {"N109–H111": 1.01, "H104–N109": 2.23, "N103–H104": 1.02}, "stiff_vibrations_per_cm": [1571, 1588, 3470, 3480, 3580, 3583], "bonded_neighbours_Å": {"N103": "H105 1.01, H104 1.02, Al87 1.83", "H104": "N103 1.02", "N109": "H111 1.01, H110 1.01, Al89 1.83", "H111": "N109 1.01"}, "bader_charges_e": {"N103": -1.55, "H104": 0.38, "N109": -1.55, "H111": 0.35}, "gap_eV": {"r²SCAN+rVV10": 4.15, "HSE06-D3(BJ)": 4.92}, "band_edges_from_the_vacuum_eV": {"r²SCAN+rVV10": {"highest_filled": -5.27, "lowest_empty": -1.12}, "HSE06-D3(BJ)": {"highest_filled": -5.93, "lowest_empty": -1.01}}, "dipole_e_Å": 0.0}, {"state": "the arriving gas", "is": "a molecule of SiC₆H₁₇N", "lengths_Å": {"Si145–N152": 1.72}, "stiff_vibrations_per_cm": [1373, 1407, 2146, 2210, 2216, 3000, 3028], "bonded_neighbours_Å": {"Si145": "H147 1.48, H148 1.48, H146 1.49, N152 1.72", "N152": "C150 1.47, C153 1.47, Si145 1.72"}, "bader_charges_e": {"Si145": 2.9, "N152": -1.54}, "homo_lumo_gap_eV": {"r²SCAN+rVV10": 4.97, "HSE06-D3(BJ)": 5.33}}, {"state": "the adsorbed complex", "is": "a minimum off the path, the lowest that was found with the gas whole, which may lie at another site", "energy_eV": -0.55, "lengths_Å": {"Si145–N152": 1.72, "Si145–H104": 2.91, "H169–H111": 2.09}, "bonded_neighbours_Å": {"H104": "N103 1.01", "H111": "N109 1.01", "Si145": "H148 1.48, H147 1.49, H146 1.50, N152 1.72", "N152": "C150 1.47, C153 1.48, Si145 1.72", "H169": "C155 1.09"}, "bader_charges_e": {"H104": 0.36, "H111": 0.35, "Si145": 2.9, "N152": -1.53, "H169": -0.03, "sum over the atoms from the gas": 0.0}, "gap_eV": {"r²SCAN+rVV10": 4.15, "HSE06-D3(BJ)": 4.89}, "dipole_e_Å": 0.05}, {"state": "the path's start", "is": "a minimum", "energy_eV": -0.05, "lengths_Å": {"H111–N152": 4.03, "Si145–N103": 1.93, "N109–H111": 1.01, "H104–N109": 1.91, "Si145–N152": 1.76, "N103–H104": 1.05}}, {"state": "saddle 1", "is": "a saddle", "energy_eV": 0.27, "lengths_Å": {"H111–N152": 3.67, "Si145–N103": 1.83, "N109–H111": 1.02, "H104–N109": 1.23, "Si145–N152": 1.77, "N103–H104": 1.41}, "angles_deg": {"N109–H111–N152": 68, "Si145–N152–H111": 84, "N152–Si145–N103": 119, "H104–N103–Si145": 96}, "imaginary_wavenumber_per_cm": 735, "bonded_neighbours_Å": {"N103": "H105 1.02, Si145 1.83, Al87 1.86", "H104": "N109 1.23", "N109": "H111 1.02, H110 1.02, H104 1.23, Al89 1.89", "H111": "N109 1.02", "Si145": "H146 1.54, H148 1.55, H147 1.60, N152 1.77, N103 1.83", "N152": "C153 1.47, C150 1.47, Si145 1.77"}, "bader_charges_e": {"N103": -1.84, "H104": 0.5, "N109": -1.44, "H111": 0.38, "Si145": 2.99, "N152": -1.47}, "gap_eV": {"r²SCAN+rVV10": 2.97, "HSE06-D3(BJ)": 3.68}, "dipole_e_Å": -0.38}, {"state": "intermediate 1", "is": "a minimum", "energy_eV": 0.23, "lengths_Å": {"H111–N152": 3.64, "Si145–N103": 1.8, "N109–H111": 1.02, "H104–N109": 1.08, "Si145–N152": 1.78, "N103–H104": 1.72}}, {"state": "intermediate 2", "is": "a minimum", "energy_eV": 0.1, "lengths_Å": {"H111–N152": 2.54, "Si145–N103": 1.77, "N109–H111": 1.05, "H104–N109": 1.04, "Si145–N152": 1.77, "N103–H104": 4.02}}, {"state": "saddle 2", "is": "a saddle", "energy_eV": 0.27, "lengths_Å": {"H111–N152": 1.39, "Si145–N103": 1.75, "N109–H111": 1.25, "H104–N109": 1.03, "Si145–N152": 1.89, "N103–H104": 4.22}, "angles_deg": {"N109–H111–N152": 172, "Si145–N152–H111": 92, "N152–Si145–N103": 115, "H104–N103–Si145": 74}, "imaginary_wavenumber_per_cm": 862, "bonded_neighbours_Å": {"N103": "H105 1.02, Si145 1.75, Al87 1.81", "H104": "N109 1.03", "N109": "H110 1.02, H104 1.03, H111 1.25, Al89 1.91", "H111": "N109 1.25", "Si145": "H146 1.54, H148 1.54, H147 1.60, N103 1.75, N152 1.89", "N152": "C150 1.49, C153 1.49, Si145 1.89"}, "bader_charges_e": {"N103": -1.94, "H104": 0.43, "N109": -1.45, "H111": 0.5, "Si145": 2.98, "N152": -1.34}, "gap_eV": {"r²SCAN+rVV10": 3.25, "HSE06-D3(BJ)": 3.82}, "dipole_e_Å": -0.18}, {"state": "the path's end", "is": "a minimum", "energy_eV": -0.53, "lengths_Å": {"H111–N152": 1.01, "Si145–N103": 1.71, "N109–H111": 2.66, "H104–N109": 1.01, "Si145–N152": 4.06, "N103–H104": 4.16}, "bonded_neighbours_Å": {"N103": "H105 1.02, Si145 1.71, Al87 1.84", "H104": "N109 1.01", "N109": "H110 1.01, H104 1.01, Al89 1.82", "H111": "N152 1.01", "Si145": "H148 1.49, H147 1.49, H146 1.50, N103 1.71", "N152": "H111 1.01, C150 1.47, C153 1.47"}, "bader_charges_e": {"N103": -1.96, "H104": 0.38, "N109": -1.55, "H111": 0.35, "Si145": 2.91, "N152": -1.05}, "gap_eV": {"r²SCAN+rVV10": 3.63, "HSE06-D3(BJ)": 4.45}, "dipole_e_Å": -0.24}, {"state": "the surface after the step", "is": "a minimum", "lengths_Å": {"Si145–N103": 1.71, "H104–N109": 1.01, "N103–H104": 4.13}, "stiff_vibrations_per_cm": [1561, 2134, 2181, 2204, 3462, 3500, 3610], "bonded_neighbours_Å": {"N103": "H105 1.02, Si145 1.71, Al87 1.84", "H104": "N109 1.01", "N109": "H110 1.01, H104 1.01, Al89 1.81", "Si145": "H147 1.49, H148 1.49, H146 1.50, N103 1.71"}, "bader_charges_e": {"N103": -1.96, "H104": 0.38, "N109": -1.56, "Si145": 2.91}, "gap_eV": {"r²SCAN+rVV10": 4.14, "HSE06-D3(BJ)": 4.91}, "band_edges_from_the_vacuum_eV": {"r²SCAN+rVV10": {"highest_filled": -5.54, "lowest_empty": -1.4}, "HSE06-D3(BJ)": {"highest_filled": -6.19, "lowest_empty": -1.28}}, "dipole_e_Å": -0.16}, {"state": "the leaving gas", "is": "a molecule of C₆H₁₅N", "lengths_Å": {"H111–N152": 1.02}, "stiff_vibrations_per_cm": [1307, 1336, 1346, 1491, 2904, 3012, 3470], "bonded_neighbours_Å": {"H111": "N152 1.02", "N152": "H111 1.02, C153 1.46, C150 1.46"}, "bader_charges_e": {"H111": 0.33, "N152": -1.04}, "homo_lumo_gap_eV": {"r²SCAN+rVV10": 5.03, "HSE06-D3(BJ)": 5.45}}]}, "structures": {"about": "Positions in Å of the reacting groups and the atoms that hold them, with the vacuum along +z. The slab is periodic in its plane, so two bonded atoms may be printed a cell apart. The minima and saddles are r²SCAN+rVV10's.", "the path's start": "Al87 0.60 8.76 17.53; Al89 3.33 10.26 17.54; N103 0.86 8.60 19.42; H104 1.59 9.34 19.56; H105 0.00 8.94 19.84; N109 3.35 10.05 19.35; H110 3.65 9.24 19.88; H111 3.43 10.86 19.94; Si145 1.47 7.28 20.70; H146 1.04 5.89 20.20; H147 2.78 7.21 19.85; H148 0.13 7.51 21.42; C149 2.41 9.51 23.83; C150 1.70 8.26 23.32; C151 1.45 7.25 24.44; N152 2.37 7.67 22.15; C153 3.74 7.21 22.44; C154 3.90 5.71 22.21; C155 4.85 7.99 21.72; H156 3.40 9.28 24.23; H157 2.54 10.23 23.02; H158 1.84 9.98 24.62; H159 0.71 8.57 22.95; H160 2.38 6.87 24.86; H161 0.87 6.40 24.06; H162 0.89 7.71 25.26; H163 3.91 7.37 23.51; H164 3.70 5.48 21.16; H165 3.19 5.15 22.82; H166 4.91 5.37 22.45; H167 4.72 9.07 21.87; H168 5.83 7.71 22.12; H169 4.86 7.77 20.65", "saddle 1": "Al87 0.62 8.77 17.57; Al89 3.33 10.26 17.48; N103 1.00 8.66 19.39; H104 2.15 9.47 19.45; H105 0.21 9.10 19.86; N109 3.26 9.99 19.35; H110 3.84 9.33 19.85; H111 3.26 10.85 19.90; Si145 1.57 7.40 20.59; H146 1.20 5.96 20.20; H147 2.90 7.25 19.72; H148 0.24 7.55 21.38; C149 2.65 9.87 23.52; C150 1.86 8.63 23.08; C151 1.51 7.74 24.26; N152 2.53 7.92 21.98; C153 3.85 7.38 22.33; C154 3.92 5.87 22.18; C155 5.02 8.06 21.61; H156 3.61 9.60 23.97; H157 2.84 10.53 22.67; H158 2.09 10.43 24.27; H159 0.92 8.99 22.66; H160 2.41 7.32 24.74; H161 0.88 6.91 23.93; H162 0.97 8.29 25.03; H163 4.01 7.59 23.40; H164 3.73 5.59 21.14; H165 3.17 5.38 22.80; H166 4.91 5.48 22.46; H167 4.98 9.14 21.72; H168 5.98 7.72 22.02; H169 5.02 7.81 20.54", "saddle 2": "Al87 0.62 8.78 17.57; Al89 3.33 10.24 17.54; N103 0.86 8.59 19.36; H104 4.70 10.32 19.54; H105 0.07 8.99 19.85; N109 3.69 10.13 19.41; H110 3.23 10.96 19.79; H111 3.42 9.34 20.34; Si145 1.75 7.65 20.53; H146 1.51 6.13 20.57; H147 2.94 7.37 19.50; H148 0.72 7.89 21.64; C149 3.50 10.75 22.70; C150 2.53 9.59 22.45; C151 2.10 8.98 23.78; N152 3.07 8.61 21.47; C153 4.27 7.89 22.00; C154 4.05 6.39 22.14; C155 5.55 8.20 21.21; H156 4.42 10.40 23.18; H157 3.78 11.28 21.80; H158 3.04 11.47 23.38; H159 1.63 10.00 21.96; H160 2.96 8.64 24.36; H161 1.43 8.14 23.61; H162 1.58 9.73 24.37; H163 4.45 8.27 23.01; H164 3.84 5.93 21.17; H165 3.21 6.18 22.79; H166 4.94 5.91 22.56; H167 5.75 9.27 21.17; H168 6.40 7.71 21.69; H169 5.49 7.82 20.19", "the path's end": "Al87 0.62 8.78 17.56; Al89 3.35 10.23 17.55; N103 0.81 8.54 19.37; H104 4.70 10.00 19.58; H105 0.04 9.06 19.81; N109 3.77 9.76 19.26; H110 3.11 9.92 20.00; H111 4.57 9.15 21.72; Si145 1.67 7.72 20.61; H146 0.80 6.72 21.31; H147 2.80 6.95 20.03; H148 2.18 8.63 21.66; C149 4.51 11.77 22.38; C150 4.10 10.51 23.15; C151 4.26 10.72 24.65; N152 4.77 9.28 22.70; C153 6.22 9.17 22.92; C154 6.51 8.33 24.17; C155 6.86 8.52 21.70; H156 5.58 11.97 22.46; H157 4.26 11.67 21.32; H158 3.99 12.65 22.76; H159 3.04 10.34 22.95; H160 5.30 10.94 24.91; H161 3.95 9.83 25.20; H162 3.65 11.56 24.97; H163 6.68 10.16 23.06; H164 6.13 7.31 24.02; H165 6.04 8.74 25.05; H166 7.59 8.27 24.35; H167 6.76 9.16 20.82; H168 7.93 8.34 21.88; H169 6.38 7.56 21.50"}, "notes_on_the_results": {"doubts": ["The path's start lies 0.51 eV above the adsorbed complex. No path up to it was converged, so a higher saddle may lie there. Or a much easier way may start from that complex."]}, "run_times": ["search for the step's paths with the learned potential PET-MAD and D3(BJ) (169 atoms): 10,468 s on 16 vCPUs (AMD EPYC).", "first guesses at the step's saddles with the learned potential PET-MAD and D3(BJ) (169 atoms): 885 s on 16 vCPUs (AMD EPYC).", "searches for saddles and their ends with a learned potential, and not DFT, 3 runs (169 atoms): 53 to 347 s each on one shared H100.", "turning groups about their bonds, with no energies: 3 s on 4 vCPUs (AMD EPYC).", "relaxations with a learned potential, and not DFT, 2 runs (147 to 169 atoms): 29 to 46 s each on one shared H100.", "checks of the proposed structures with the learned potential PET-MAD and D3(BJ), 2 runs (169 atoms): 106 to 2,465 s each on 8 vCPUs (Intel Xeon).", "r²SCAN+rVV10 relaxation in our DFT code, with the learned potential PET-MAD choosing the steps, 11 runs (144 to 169 atoms): 39 to 153 s each on 16 vCPUs (AMD EPYC, Intel Xeon).", "r²SCAN+rVV10 single point in our DFT code, with a search for lower electronic states, 17 runs (144 to 169 atoms): 35 to 147 s each on 16 vCPUs (AMD EPYC, Intel Xeon).", "r²SCAN+rVV10 relaxation of a molecule in our DFT code, with the learned potential PET-MAD choosing the steps, 3 runs (22 to 25 atoms): 37 to 45 s each on 8 vCPUs (AMD EPYC, Intel Xeon).", "r²SCAN+rVV10 single point of a molecule in our DFT code, with a search for lower electronic states, 3 runs (22 to 25 atoms): 43 to 64 s each on 8 vCPUs (AMD EPYC, Intel Xeon).", "r²SCAN+rVV10 search for saddles and their ends in our DFT code, with the learned potential PET-MAD choosing the steps, 4 runs (169 atoms): 1,045 to 3,331 s each on 16 vCPUs (AMD EPYC, Intel Xeon).", "search for the lowest product with the learned potential PET-MAD and D3(BJ) (169 atoms): 749 s on 16 vCPUs (AMD EPYC).", "rev-vdW-DF2 single point in our DFT code, with a search for lower electronic states, 2 runs (144 to 147 atoms): 39 to 60 s each on 16 vCPUs (AMD EPYC, Intel Xeon).", "RPBE single point in our DFT code, with a search for lower electronic states, 2 runs (144 to 147 atoms): 25 to 32 s each on 16 vCPUs (AMD EPYC).", "HSE06-D3(BJ) single point in our DFT code, with a search for lower electronic states (147 atoms): 25 s on one H100.", "ωB97M-V single point in our DFT code, with a search for lower electronic states (147 atoms): 40 s on one H100.", "rev-vdW-DF2 single point of a molecule in our DFT code, with a search for lower electronic states, 2 runs (22 to 25 atoms): 27 to 37 s each on 8 vCPUs (AMD EPYC).", "RPBE single point of a molecule in our DFT code, with a search for lower electronic states, 2 runs (22 to 25 atoms): 16 to 21 s each on 8 vCPUs (AMD EPYC).", "HSE06-D3(BJ) single point of a molecule in our DFT code, with a search for lower electronic states (25 atoms): 13 s on one H200.", "ωB97M-V single point of a molecule in our DFT code, with a search for lower electronic states (25 atoms): 14 s on one H200.", "HSE06-D3(BJ) single point of a molecule in our DFT code, with a search for lower electronic states (22 atoms): 12 s on one H100.", "ωB97M-V single point of a molecule in our DFT code, with a search for lower electronic states (22 atoms): 16 s on one H100.", "HSE06-D3(BJ) single point in our DFT code, with a search for lower electronic states (144 atoms): 16 s on one H200.", "ωB97M-V single point in our DFT code, with a search for lower electronic states (144 atoms): 25 s on one H200.", "rev-vdW-DF2 single points on 5 structures in our DFT code, with a search for lower electronic states (169 atoms): 632 s on 16 vCPUs (Intel Xeon).", "RPBE single points on 5 structures in our DFT code, with a search for lower electronic states (169 atoms): 384 s on 16 vCPUs (Intel Xeon).", "HSE06-D3(BJ) single points on 5 structures in our DFT code, with a search for lower electronic states (169 atoms): 73 s on one H100.", "ωB97M-V single points on 5 structures in our DFT code, with a search for lower electronic states (169 atoms): 200 s on one H100.", "r²SCAN+rVV10 force constants by finite differences in our DFT code, 6 runs (144 to 169 atoms): 328 to 1,657 s each on 16 vCPUs (AMD EPYC, Intel Xeon).", "r²SCAN+rVV10 force constants by finite differences in our DFT code, 2 runs (22 to 25 atoms): 218 to 372 s each on 8 vCPUs (AMD EPYC)."]}